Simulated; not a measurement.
{"formula": "RbMoO3(IO3)", "space_group": "Pna2_1", "property": "point defect", "of": {"defect": "interstitial O"}, "method": {"name": "r²SCAN supercell at one k-point, searched from several starting structures in PBEsol, relaxed in VASP, given its energies by single points in our DFT code, corrected for its size, and set against HSE06's band edges", "program": "VASP 6.6.1 for the supercells' structures, with our DFT code for their energies, our DFT code for the band edges and the permittivity, and pydefect 0.10.1 for the correction", "known_error": "This sort of defect wasn't checked systematically, but donors' levels deeper than 0.1 eV were 0.4 eV from measured ones on average, and anion vacancies' 0.6 eV; formation energies were 0.5 eV off for Schottky and Frenkel pairs, nearly all in halides, and a like calculation of neutral oxygen vacancies was 0.8 eV off. All those tests but the oxygen vacancies' had VASP's energies for the supercells, and not our DFT code's. The cells weren't relaxed again in our DFT code, which would usually change the energies only slightly."}, "notes": ["Charges from +2 to −2 were calculated, in a supercell of 72 atoms whose images lie 10.7 Å apart. There, at one mean-value k-point, away from Γ, VASP relaxed 18 defect structures with PBEsol, and then, with r²SCAN, the best at each charge that the defect held. A relaxation stops, often at its first step in the second functional, once it is predicted to gain under 4 meV more in the first or 8 meV in the second, and that gain is counted. One that runs out of steps may have up to 50 meV left. The size correction (after Kumagai and Oba) uses a static permittivity of 9 to 22 by axis.", "The remaining notes are on the crystal's structure and ground state.", "The gap in r²SCAN is typically 20 to 30% too narrow, by our tests."], "caution": "Some of these results are doubtful; see the notes after them.", "structure": {"cell": {"a": 7.744, "b": 10.315, "c": 7.38}, "sites": [["Rb", "4a", 0.0198, 0.1193, 0], ["Mo", "4a", 0.0073, 0.4697, 0.2326], ["I", "4a", 0.2219, 0.7407, 0.0678], ["O", "4a", 0.0611, 0.5183, 0.9744], ["O", "4a", 0.0717, 0.1556, 0.5623], ["O", "4a", 0.1319, 0.6516, 0.6687], ["O", "4a", 0.1359, 0.6596, 0.2705], ["O", "4a", 0.2016, 0.3916, 0.2653], ["O", "4a", 0.2193, 0.39, 0.684]], "relaxed_in": "r²SCAN", "starting_structure": "a measured one from the Crystallography Open Database"}, "values": {"host_band_gap_eV": 3.76, "stable_charges": [2, 1, 0, -2], "transition_levels": [{"charges": "+2/+1", "above_valence_band_eV": null, "below_conduction_band_eV": null}, {"charges": "+1/0", "above_valence_band_eV": 1.78, "below_conduction_band_eV": 1.97}, {"charges": "0/-2", "above_valence_band_eV": 2.24, "below_conduction_band_eV": 1.51}], "formation_energy_with_fermi_level_at_valence_band_top_eV": {"+2": null, "+1": -0.22, "0": 1.56, "-2": 6.05}, "formation_energy_with_fermi_level_in_mid_gap_eV": 1.56, "growth_for_these_energies": {"chemical_potentials_from_elements_at_0_K_eV": {"O": -0.02}, "in_equilibrium_with": ["I₂ gas at 1000 K and 1 bar", "solid Rb₂Mo₃O₁₀ from the Materials Project", "solid RbIO₃ from the Materials Project"]}, "unpaired_electrons": {"+2": 2, "+1": 1, "0": 0, "-2": 0}}, "ground_state": {"method": "r²SCAN", "program": "our DFT code", "energy_above_hull_meV_per_atom": 0, "magnetic_order": "none"}, "notes_on_the_results": {"notes": ["Aligned by the mean electrostatic potential, HSE06's valence-band top lies 0.61 eV below r²SCAN's, and its conduction-band bottom 0.32 eV above r²SCAN's, whose gap is 2.83 eV with the supercell's settings. These values leave out spin–orbit coupling, which hardly changes the ground state's gap. Unless it is said below, a deep level stays put while those edges move, so its depth changes by that edge's shift.", "The formation energies and levels are from single points in our DFT code with r²SCAN, at the same k-point, on the structures that VASP relaxed: the perfect cell's and the defect's at charges of +2, +1, 0, −1 and −2, and also as the trapped hole distorts it. The elements' energies are our DFT code's too, as the chemical potentials are. The structures, the spins, the orbitals that decide which states count and the relaxation that follows a capture are VASP's. So are r²SCAN's own gap and band edges above.", "The level (0/−2) takes more than one electron at once (negative U), and there the charge −1 lies 0.44 eV higher with its hole self-trapped (and its self-interaction taken out).", "At a charge of −2, it has 1 Mo at 1.70 Å, and one Mo atom has moved 0.9 Å towards it. At a charge of 0, it has 1 O at 1.48 Å. At a charge of +1, with one unpaired electron and 89% of the atoms' spin on two O, it has 1 O at 1.33 Å. At a charge of +2, with two unpaired electrons and 95% of the atoms' spin on two O, it has 1 O at 1.23 Å, and one I atom has moved 0.9 Å away from it.", "By these energies the crystal can't form from I₂ and O₂ at 1000 K and 1 bar (−1.06 eV for I and −1.10 eV for O), so the growth that needs the least of those gases is taken, whether or not it is the best. From its element at 0 K, whatever else that would form, it costs 0.02 eV less.", "The following capture's numbers are only for information, and aren't settled, since one of its two states is never stable. At a charge of −1 the defect can capture an electron from the conduction-band bottom, which frees 1.96 eV. The atoms then move, by 8.3 amu^½ Å in mass-weighted distance, and give 1.62 eV to phonons, so the emission peaks at 0.33 eV. Of that relaxation, 0.40 eV is the correction for the cell's size, mostly for the ions' polarisation beyond it. The motion and its forces are only those within the cell. By the forces that set off that motion, the phonons' mean energy is 43 meV, and so the Huang–Rhys factor is 38. That makes the band 0.62 eV wide at half its height in the cold, and 0.75 eV at 300 K. The two states' parabolas cross 0.02 eV up, which is the classical barrier to capture without light. Any error in HSE06's gap passes into these energies. This capture is at the level (−1/−2), 1.80 eV above the valence-band top and 1.96 eV below the conduction-band bottom. That isn't among the levels above, since the state at a charge of −1 misses being stable by 0.44 eV where it comes nearest. In that state the hole traps itself. It is shared by two O, which close from 2.63 to 2.19 Å and hold 59% and 26% of its orbital. Another bond of 2.34 Å, between one I and one O, lengthens by 0.29 Å.", "With the Fermi level at the valence-band top, the formation energy is 4.25 eV at a charge of −1. By these runs that charge is never stable.", "With the Fermi level near enough to the valence-band top, or less than 0.73 eV below the conduction-band bottom, its energy may be below zero, and if so it would form until it had pushed the Fermi level back.", "The charge +1 is stable by only 0.11 eV, which is within this method's error, so it may not be stable at all. Each charge's spin was chosen at a k-point that splits degenerate levels, and in PBEsol unless another came close there, so a higher one may be the true one. Only its likeliest places were calculated, so a lower one may have been missed. Only the nearest neighbours are listed, so longer bonds may be left out. In such a compound of Mo, HSE06's gap may be too wide as well as too narrow, and the levels' depths err with it. The edges' error also passes into the formation energies of charged states, and of those with a shallow or localised carrier.", "At one or more charges, the potentials at the distant atoms, on which the correction for the supercell's size is aligned, disagree among themselves. So that correction is unusually uncertain there, and the values that it's likeliest to spoil aren't given."]}, "run_times": {"this_property": ["Our DFT code, r²SCAN single point (36 atoms, 3×3×3 k-mesh): 49 s on 4 vCPUs (Intel Xeon).", "Our DFT code, HSE06 single point with band energies (36 atoms, 3×3×3 k-mesh, bands at 2 k-points): 3.5 min on 32 vCPUs (Intel Xeon).", "Our DFT code, r²SCAN single point with band energies (36 atoms, 32 k-points, bands at 4 k-points): 21 s on 16 vCPUs (Intel Xeon).", "Our DFT code, r²SCAN DFPT Γ-point phonons, permittivity and Born charges with their ground state (36 atoms, 36 k-points, further k-points of its own for the field's response): 7.3 min on 16 vCPUs (Intel Xeon).", "pydefect, finite-size charge corrections, 26 runs: 2 to 4 s each on 4 vCPUs, summing to 60 s.", "Our DFT code, r²SCAN single point, 7 runs (1 k-point): from 22 s (72 atoms) to 58 s (73 atoms, spin-polarised, charged cell) on 4 vCPUs (Intel Xeon), summing to 4.6 min.", "Our DFT code, r²SCAN single point with band energies (36 atoms, 32 k-points, bands at 12 k-points): 2.7 min on 4 vCPUs (Intel Xeon).", "Its runs, timed or not, include those on the perfect crystal, and any on an element, but not those behind its hull of competing phases."]}}